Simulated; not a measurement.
{"formula": "YPdAg2", "space_group": "Cmcm", "property": "electric field gradients and quadrupole couplings", "method": {"name": "r²SCAN", "program": "our DFT code", "known_error": "In our tests on 74 crystals, 83 quadrupole couplings of various elements lay typically 10% from the measured ones, and within 25% four times in five, though small ones can be far off."}, "notes": ["The gradients are for atoms at rest. Vzz is the tensor's principal value of largest size. A coupling is the size of eQVzz/h, for the isotope's tabulated quadrupole moment Q (Stone, IAEA, INDC(NDS)-0833, 2021).", "The gradient at Pd is what is left of large parts that cancel. In our repeats of gradients over 0.3 × 10²¹ V/m² that passed our other checks, our DFT code's and VASP's sizes differed by over a quarter at 3 of 36 sites of Pd and 12 of 55 of Pt."], "caution": "Some of these results are doubtful; see the notes after them.", "structure": {"cell": {"a": 4.235, "b": 9.739, "c": 7.76}, "sites": [["Y", "4c", 0, 0.0688, 0.25], ["Pd", "4c", 0, 0.7755, 0.25], ["Ag", "8f", 0, 0.3649, 0.0552]], "relaxed_in": "r²SCAN", "starting_structure": "a calculated one from the Alexandria database"}, "values": {"sites": {"Y": {"Vzz_1e21_V_per_m2": 5.57, "asymmetry": 0.34}, "Pd": {"Vzz_1e21_V_per_m2": 10.9, "asymmetry": 0.35, "Vzz_axis": "along b (towards a neighbouring Y)", "isotope": "105Pd", "quadrupole_coupling_size_MHz": 174, "highest_NQR_line_MHz": 51.0}, "Ag": {"Vzz_1e21_V_per_m2": 2.14, "asymmetry": 0.85}}}, "ground_state": {"method": "r²SCAN", "program": "our DFT code", "energy_above_hull_meV_per_atom": 60, "magnetic_order": "none"}, "notes_on_the_results": {"notes": ["By Löwdin's projections, Pd's d orbitals hold 9.47 electrons, and dxy + dx²−y² − (dxz + dyz)/2 − dz² is +0.06, with z along the axis of Vzz. These counts move charge from anions to cations, so they compare only between sites with like neighbours, and to about 0.03 electron. A positive imbalance makes Vzz more positive, but uneven p orbitals, which aren't counted, often outweigh it.", "At Y and Ag, a coarser mesh of k-points may change the gradient by up to a quarter, or by 0.04 × 10²¹ V/m² where it is small.", "Where the asymmetry is near 1, Vzz's sign and axis say little.", "The remaining notes are on the crystal's structure and ground state.", "Another structure of this formula, one from Alexandria in space group I4/mmm, lies 46 meV per atom below the crystal."]}, "run_times": {"this_property": ["Our DFT code, r²SCAN single point with electric field gradients, 2 runs (8 atoms): 15 s (1,080 k-points) and 20 s (2,700 k-points) on 16 vCPUs (Intel Xeon).", "Our DFT code, r²SCAN single point (8 atoms, 600 k-points): 45 s on 4 vCPUs (Intel Xeon).", "Together these used 12 vCPU-minutes."]}}